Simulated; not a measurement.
{"formula": "CuHg2InS4", "space_group": "Pmn2_1", "property": "vacancy", "of": {"defect": "Cu vacancy", "charge": 0}, "method": {"name": "r²SCAN supercell, relaxed in a fixed cell", "program": "dft", "known_error": "In 25 pure metals the vacancy's energy was 0.3 eV from the measured one on average and up to 1.1 eV off; no alloy or metallic compound was checked, and of magnetic compounds only two oxides, whose O vacancies were 0.3 and 0.9 eV too high."}, "notes": ["It is in a supercell of 48 atoms that repeats every 9.7 Å.", "In the compound the chemical potential of Cu is at most its element's, and wherever it is lower, the vacancy costs less by as much.", "The values leave out spin–orbit coupling.", "The remaining notes are on the crystal's structure and ground state.", "r²SCAN puts Cu's and Ag's filled d levels too high, so such a compound's gap is typically 0.6 to 1.1 eV too narrow, and can close."], "caution": "Some of these results are doubtful; see the notes after them.", "structure": {"cell": {"a": 8.022, "b": 7.059, "c": 6.648}, "sites": [["Cu", "2a", 0, 0.1621, 0], ["Hg", "4b", 0.2488, 0.3318, 0.4942], ["In", "2a", 0, 0.8377, 0.4979], ["S", "2a", 0, 0.1577, 0.6538], ["S", "2a", 0, 0.8601, 0.1239], ["S", "4b", 0.2359, 0.3202, 0.1069]], "relaxed_in": "r²SCAN", "starting_structure": "a calculated one from the Alexandria database"}, "values": {"formation_energy_with_its_atom_put_in_its_element_eV": 1.12, "the_same_with_no_atom_moved_eV": 1.29, "element_as": "fcc Cu (space group Fm-3m)", "change_of_net_moment_muB": 0.0}, "ground_state": {"method": "r²SCAN", "program": "dft", "energy_above_hull_meV_per_atom": 15, "magnetic_order": "none"}, "notes_on_the_results": {"notes": ["Relaxing moves the nearest atoms: 4 S by 0.02 Å inwards on average.", "The defect shifts the Fermi level of so small a cell, so the energy can lie 0.5 eV above a lone defect's.", "A learned potential (PET-OMat) gave DFT its first guess, and found no other low minimum by pushing the atoms around this vacancy."]}, "run_times": {"this_property": ["The learned potential PET-OMat, relaxations of a supercell with a vacancy (47 atoms, 1 defect position): 31 s on 16 vCPUs (Intel Xeon).", "r²SCAN relaxation in a fixed cell, 2 runs (18 k-points, 5 steps): 45 s (47 atoms) and 60 s (48 atoms) on 16 vCPUs (Intel Xeon).", "r²SCAN single point, 4 runs (47 atoms): from 36 s (18 k-points) to 2.0 min (140 k-points) on 16 vCPUs, summing to 4.9 min.", "r²SCAN single point, 2 runs (16 atoms): 43 s (54 k-points) and 3.4 min (420 k-points) on 4 vCPUs (Intel Xeon 6975P-C).", "Together these used 2.2 vCPU-hours.", "Its runs, timed or not, include those on the perfect crystal, but not any shared ones behind its element's energy."]}}